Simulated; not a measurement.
{"material": "CaSi on CdS(10-10)", "family": "semiconductors under one contact", "design": {"semiconductor": "CdS", "face": "(10-10)", "contact": "CaSi"}, "name": "CaSi on CdS(10-10)", "semiconductor": "CdS", "semiconductor_face": "(10-10)", "contact": "CaSi", "contact_structure": "CrB type", "contact_space_group": "Cmcm", "spin": "none, so any magnetic order is left out", "terminating_element": null, "segregated_element": null, "method": "Periodic cells of alternating semiconductor and contact, each with two interfaces and its own orientation of the contact, which takes the strain. The learned potential PET-MAD chose each cell's endings and arrangement. Our DFT code then relaxed all but the semiconductor's middle in r²SCAN (PAW, 480 eV). A barrier joins r²SCAN's Fermi level to the bulk's HSE06 band edges through the electrostatic potential in that middle, with spin–orbit coupling in the valence edge. It and the interface energy are means of the cell's two interfaces. The interface energy is against the bulk semiconductor and the strained contact, whose strain energy is the learned potential's, at the chemical potentials given, and against the pure element for any added atoms. A relaxation has settled once its forces are under 0.12 eV/Å and the next step promises under 0.03 eV, or once they are under 0.35 eV/Å and two steps have gained under 0.03 eV.", "check_against_measurements": {"summary": "The calculated electron barriers were compared with 84 published values, for cleanly laid metals and a few silicides on 16 semiconductors, and their difference between two semiconductors under one contact was 0.42 eV off (root mean square), or 0.38 eV without two partly finished cases. Diamond, SiC, GaN and ZnO were then set aside, as their barriers had been 0.6 to 1.2 eV off in separate checks of changing the contact, and on the other eleven it was 0.30 eV off, against 0.58 eV for predicting none, with barriers that were 0.16 eV too low on average, and nearly 0.4 eV on ZnS, ZnTe and CdTe. The difference between two contacts on one III–V crystal was worse than predicting none, and so was that between two nitrides or other such compounds on Si or Ge. On Ge, counting a later comparison, six of the seven contacts that were calculated under 0.35 eV measure 0.49 to 0.60. The ordered alloys, InAs, GaSb, AlSb, AlP, BP, BAs, BeTe, CdSe, the polar faces of CdS, compound contacts on any of these but Si and Ge, hole barriers, interface energies and the effect of changing the face are unchecked.", "properties": {"electron barrier": {"bar": "missed, with an error in a change of 0.42 eV, against a bar of 0.40 and 1.50 for predicting no change, once two partly finished cases are counted", "least_change_taken_as_resolved": "0.45 eV"}}, "failed": {"a barrier's change between two contacts on one III–V crystal": "an error in a change of 0.22 eV, against a bar of 0.40 and 0.17 for predicting no change", "a barrier's change between two nitrides or other such compounds on Si or Ge": "an error in a change of 0.36 eV, against a bar of 0.40 and 0.26 for predicting no change"}}, "notes": ["every interface is clean and at 0 K; the search lets the outer 3 to 4 Å of each crystal mix, which for a reactive metal can take up most or all of the contact, as that may be only 11 Å thick", "the search is short and can miss the lowest arrangement, and the barriers have no image lowering or band bending", "the k-mesh is shifted to leave out the zone's centre, so states at a band's very edge aren't sampled; a negative barrier means that the Fermi level lies in the band, and its size is rough", "VASP supplied the band edges' small steps from the k-mesh to the true extrema, and the spin–orbit shift"], "caution": "Some of these results are doubtful; see the notes after them.", "electron_barrier_eV": -0.16, "hole_barrier_eV": 2.33, "hse06_band_gap_eV": 2.16, "interface_energy_J_per_m2": -1.67, "values_are": "means over the cells", "cells_without_a_result": 0, "barrier_standard_error_eV": 0.18, "barrier_standard_error_is": "from the difference between a cell's two interfaces", "chemical_potentials_against_the_elements_eV": {"Cd": -0.81, "S": -0.81, "Ca": -0.61, "Si": -0.61}, "cells": [{"contact_face": "(010)", "contact_strains_percent": [6.9, -0.6], "area_angstrom2": 113.1, "formula": "Ca39Cd57S60Si24", "electron_barrier_eV": -0.21, "hole_barrier_eV": 2.38, "interface_energy_J_per_m2": -1.86, "rough_electron_barriers_at_the_semiconductors_upper_and_lower_faces_from_the_field_in_its_middle_eV": [0.02, -0.44], "depth_of_the_deepest_atom_whose_bonding_differs_from_the_bulks_angstrom": 3.4, "k_mesh": [4, 2, 1], "largest_force_eV_per_angstrom": 0.091, "relaxation_settled": true, "thickest_mixed_layer_angstrom": 5.6, "contact_atoms": 63, "contact_atoms_over_3.6_angstrom_from_the_semiconductors": 26, "structure_from_the_learned_potential": {"lattice_angstrom": [[8.341, 0.0, 0.0], [0.0, 13.555, 0.0], [-0.513, 0.622, 40.558]], "species": ["Si", "Si", "Si", "Si", "Si", "Si", "Ca", "Ca", "Ca", "Ca", "Ca", "Ca", "Cd", "Ca", "Ca", "S", "S", "Ca", "Ca", "S", "S", "Ca", "S", "Cd", "Cd", "Cd", "S", "Cd", "Cd", "S", "S", "Ca", "Ca", "Ca", "S", "S", "S", "S", "Cd", "Cd", "Cd", "Cd", "Cd", "S", "Cd", "S", "Cd", "S", "Cd", "S", "Cd", "S", "Cd", "S", "Cd", "S", "Cd", "S", "Cd", "S", "Cd", "S", "Cd", "S", "Cd", "S", "Cd", "S", "Cd", "S", "Cd", "S", "Cd", "S", "Cd", "S", "Cd", "S", "Cd", "S", "Cd", "S", "Cd", "S", "Cd", "S", "Cd", "S", "Cd", "S", "Cd", "S", "Cd", "S", "Cd", "S", "Cd", "S", "Cd", "S", "Cd", "S", "Cd", "S", "Cd", "S", "Cd", "Cd", "S", "Cd", "S", "Cd", "S", "S", "Cd", "S", "Cd", "S", "S", "Cd", "S", "Cd", "Cd", "Ca", "S", "Cd", "S", "Ca", "Ca", "Ca", "Cd", "Cd", "S", "Ca", "S", "S", "S", "S", "S", "Ca", "Ca", "Ca", "Cd", "Cd", "Ca", "Ca", "Ca", "Ca", "Ca", "Cd", "Si", "Si", "Si", "Si", "Si", "Si", "Si", "Si", "Si", "Si", "Si", "Si", "Ca", "Ca", "Ca", "Ca", "Ca", "Ca", "Ca", "Ca", "Ca", "Ca", "Ca", "Ca", "Si", "Si", "Si", "Si", "Si", "Si"], "cartesian_positions_angstrom": [[2.422, 13.564, -16.179], [6.586, 13.576, -16.187], [2.454, 9.115, -16.14], [6.541, 4.558, -16.173], [2.413, 4.563, -16.124], [6.548, 9.082, -16.112], [0.287, 2.26, -15.52], [4.521, 2.232, -15.516], [4.541, 11.36, -15.462], [0.292, 11.374, -15.442], [0.317, 6.837, -15.406], [4.445, 6.845, -15.366], [6.223, 4.71, -13.525], [2.387, 9.583, -12.931], [2.478, 3.978, -13.048], [0.47, 2.021, -12.882], [0.557, 7.632, -12.894], [2.443, 0.069, -12.825], [6.621, 0.18, -12.821], [4.472, 2.078, -12.801], [4.577, 11.431, -12.714], [6.703, 9.27, -12.671], [0.296, 11.514, -12.604], [4.72, 6.134, -11.676], [8.009, 4.31, -11.335], [0.336, 7.028, -10.387], [6.224, 7.884, -10.269], [2.43, 5.129, -10.227], [3.188, 8.429, -10.126], [6.386, 0.186, -10.094], [2.524, 0.187, -10.072], [4.512, 2.241, -9.942], [4.396, 11.668, -9.902], [0.266, 12.082, -9.812], [6.225, 4.11, -8.178], [6.292, 10.92, -7.89], [2.084, 10.952, -7.879], [2.14, 4.09, -7.836], [1.854, 6.766, -7.906], [6.095, 6.695, -7.974], [2.217, 13.534, -7.499], [6.351, 13.442, -7.487], [4.198, 10.054, -6.554], [4.029, 7.529, -6.701], [4.286, 3.634, -6.602], [4.298, 0.973, -6.582], [0.016, 10.051, -6.547], [-0.195, 7.532, -6.614], [-0.082, 3.526, -6.686], [0.09, 0.906, -6.587], [0.0, 0.003, -4.214], [0.0, 11.004, -4.214], [0.0, 6.781, -4.214], [0.0, 4.226, -4.214], [4.17, 0.003, -4.214], [4.17, 11.004, -4.214], [4.17, 6.781, -4.214], [4.17, 4.226, -4.214], [6.256, 10.169, -3.01], [6.256, 7.615, -3.01], [6.256, 3.392, -3.01], [6.256, 0.837, -3.01], [2.085, 10.169, -3.01], [2.085, 7.615, -3.01], [2.085, 3.392, -3.01], [2.085, 0.837, -3.01], [2.085, 0.003, -0.602], [2.085, 11.004, -0.602], [2.085, 6.781, -0.602], [2.085, 4.226, -0.602], [6.256, 0.003, -0.602], [6.256, 11.004, -0.602], [6.256, 6.781, -0.602], [6.256, 4.226, -0.602], [0.0, 10.169, 0.602], [0.0, 7.615, 0.602], [0.0, 3.392, 0.602], [0.0, 0.837, 0.602], [4.17, 10.169, 0.602], [4.17, 7.615, 0.602], [4.17, 3.392, 0.602], [4.17, 0.837, 0.602], [4.17, 0.003, 3.01], [4.17, 11.004, 3.01], [4.17, 6.781, 3.01], [4.17, 4.226, 3.01], [0.0, 0.003, 3.01], [0.0, 11.004, 3.01], [0.0, 6.781, 3.01], [0.0, 4.226, 3.01], [2.085, 10.169, 4.214], [2.085, 7.615, 4.214], [2.085, 3.392, 4.214], [2.085, 0.837, 4.214], [6.256, 10.169, 4.214], [6.256, 7.615, 4.214], [6.256, 3.392, 4.214], [6.256, 0.837, 4.214], [6.252, -0.078, 6.508], [6.245, 10.955, 6.681], [6.277, 6.824, 6.622], [6.254, 4.262, 6.579], [2.094, -0.017, 6.614], [2.105, 10.997, 6.658], [2.098, 6.757, 6.596], [2.051, 4.2, 6.613], [-0.046, 3.318, 7.684], [4.187, 3.429, 7.696], [0.037, 7.64, 7.752], [4.149, 10.089, 7.85], [4.171, 7.485, 7.877], [0.026, 10.276, 7.932], [-0.033, 0.736, 7.898], [4.207, 0.833, 7.852], [6.135, 0.079, 9.707], [8.081, 3.79, 10.189], [8.414, 7.875, 10.219], [3.988, 3.93, 10.201], [4.195, 10.171, 10.406], [4.205, 7.536, 10.399], [8.365, 10.46, 10.473], [0.324, 1.316, 10.577], [3.238, 1.433, 10.445], [1.828, 4.622, 11.553], [6.435, 7.15, 11.641], [4.226, 12.472, 11.566], [2.045, 7.261, 11.807], [6.048, 4.347, 11.836], [6.31, 9.921, 12.28], [2.07, 9.972, 12.307], [1.628, 13.208, 12.412], [6.969, 13.237, 12.415], [5.783, 1.975, 13.294], [8.08, 6.909, 14.019], [1.344, 4.608, 14.286], [4.198, 9.837, 14.325], [8.31, 9.604, 14.367], [5.572, 5.433, 14.454], [2.189, 1.04, 14.579], [8.087, 2.341, 14.691], [3.855, 3.181, 14.719], [4.39, 12.92, 14.623], [7.786, 12.371, 15.001], [4.01, 7.366, 15.097], [1.899, 9.72, 16.53], [6.162, 9.74, 16.583], [1.771, 5.139, 16.985], [6.064, 5.14, 17.083], [1.927, 0.649, 17.16], [6.155, 0.684, 17.125], [8.134, 7.401, 17.631], [4.01, 11.956, 17.647], [8.09, 2.881, 17.783], [3.954, 2.957, 17.796], [8.242, 11.885, 17.678], [3.898, 7.431, 17.739], [1.843, 7.469, 19.094], [1.872, 2.932, 19.212], [1.946, 11.896, 19.116], [6.063, 7.498, 19.071], [6.037, 2.944, 19.244], [6.121, 11.983, 19.056], [8.127, 5.203, 19.879], [8.13, 0.621, 19.855], [8.154, 9.68, 19.757], [3.946, 5.222, 19.88], [4.051, 0.641, 19.823], [4.006, 9.715, 19.75], [1.892, 7.482, 22.261], [1.894, 2.904, 22.265], [1.902, 11.938, 22.228], [6.05, 7.473, 22.261], [6.06, 2.914, 22.257], [6.086, 11.932, 22.22], [8.163, 5.198, 22.965], [8.161, 0.629, 22.929], [8.147, 9.713, 22.986], [3.943, 5.21, 22.972], [3.989, 0.626, 22.914], [3.995, 9.711, 22.946]]}, "structure_relaxed_in_r2scan": {"lattice_angstrom": [[8.341, 0.0, 0.0], [0.0, 13.555, 0.0], [-0.491, 0.597, 40.645]], "species": ["Si", "Si", "Si", "Si", "Si", "Si", "Ca", "Ca", "Ca", "Ca", "Ca", "Ca", "Cd", "Ca", "Ca", "S", "S", "Ca", "Ca", "S", "S", "Ca", "S", "Cd", "Cd", "Cd", "S", "Cd", "Cd", "S", "S", "Ca", "Ca", "Ca", "S", "S", "S", "S", "Cd", "Cd", "Cd", "Cd", "Cd", "S", "Cd", "S", "Cd", "S", "Cd", "S", "Cd", "S", "Cd", "S", "Cd", "S", "Cd", "S", "Cd", "S", "Cd", "S", "Cd", "S", "Cd", "S", "Cd", "S", "Cd", "S", "Cd", "S", "Cd", "S", "Cd", "S", "Cd", "S", "Cd", "S", "Cd", "S", "Cd", "S", "Cd", "S", "Cd", "S", "Cd", "S", "Cd", "S", "Cd", "S", "Cd", "S", "Cd", "S", "Cd", "S", "Cd", "S", "Cd", "S", "Cd", "S", "Cd", "Cd", "S", "Cd", "S", "Cd", "S", "S", "Cd", "S", "Cd", "S", "S", "Cd", "S", "Cd", "Cd", "Ca", "S", "Cd", "S", "Ca", "Ca", "Ca", "Cd", "Cd", "S", "Ca", "S", "S", "S", "S", "S", "Ca", "Ca", "Ca", "Cd", "Cd", "Ca", "Ca", "Ca", "Ca", "Ca", "Cd", "Si", "Si", "Si", "Si", "Si", "Si", "Si", "Si", "Si", "Si", "Si", "Si", "Ca", "Ca", "Ca", "Ca", "Ca", "Ca", "Ca", "Ca", "Ca", "Ca", "Ca", "Ca", "Si", "Si", "Si", "Si", "Si", "Si"], "cartesian_positions_angstrom": [[2.429, 13.599, -16.203], [6.594, 13.603, -16.22], [2.456, 9.114, -16.166], [6.538, 4.582, -16.17], [2.417, 4.575, -16.138], [6.569, 9.096, -16.13], [0.269, 2.321, -15.523], [4.545, 2.278, -15.531], [4.557, 11.38, -15.5], [0.302, 11.378, -15.457], [0.318, 6.821, -15.381], [4.469, 6.84, -15.36], [6.151, 4.659, -13.404], [2.462, 9.52, -12.981], [2.541, 3.971, -13.102], [0.512, 1.982, -12.9], [0.527, 7.675, -12.887], [2.464, 0.034, -12.845], [6.654, 0.149, -12.838], [4.492, 2.002, -12.838], [4.605, 11.458, -12.77], [6.645, 9.25, -12.683], [0.331, 11.511, -12.646], [4.499, 6.549, -11.973], [8.077, 4.24, -11.371], [0.277, 6.937, -10.412], [6.225, 7.924, -10.248], [2.468, 5.073, -10.286], [3.127, 8.552, -10.104], [6.426, 0.183, -10.101], [2.565, 0.193, -10.077], [4.557, 2.281, -10.019], [4.421, 11.657, -9.952], [0.33, 12.069, -9.87], [6.208, 4.116, -8.169], [6.265, 10.934, -7.869], [2.048, 11.018, -7.791], [2.138, 4.095, -7.826], [1.867, 6.79, -8.008], [6.098, 6.708, -8.007], [2.217, 13.591, -7.522], [6.36, 13.448, -7.525], [4.178, 10.048, -6.578], [4.033, 7.522, -6.681], [4.271, 3.616, -6.616], [4.317, 0.976, -6.563], [-0.011, 10.031, -6.566], [-0.18, 7.514, -6.615], [-0.082, 3.537, -6.723], [0.077, 0.927, -6.569], [0.0, 0.003, -4.214], [0.0, 11.004, -4.214], [0.0, 6.781, -4.214], [0.0, 4.226, -4.214], [4.17, 0.003, -4.214], [4.17, 11.004, -4.214], [4.17, 6.781, -4.214], [4.17, 4.226, -4.214], [6.256, 10.169, -3.01], [6.256, 7.615, -3.01], [6.256, 3.392, -3.01], [6.256, 0.837, -3.01], [2.085, 10.169, -3.01], [2.085, 7.615, -3.01], [2.085, 3.392, -3.01], [2.085, 0.837, -3.01], [2.085, 0.003, -0.602], [2.085, 11.004, -0.602], [2.085, 6.781, -0.602], [2.085, 4.226, -0.602], [6.256, 0.003, -0.602], [6.256, 11.004, -0.602], [6.256, 6.781, -0.602], [6.256, 4.226, -0.602], [0.0, 10.169, 0.602], [0.0, 7.615, 0.602], [0.0, 3.392, 0.602], [0.0, 0.837, 0.602], [4.17, 10.169, 0.602], [4.17, 7.615, 0.602], [4.17, 3.392, 0.602], [4.17, 0.837, 0.602], [4.17, 0.003, 3.01], [4.17, 11.004, 3.01], [4.17, 6.781, 3.01], [4.17, 4.226, 3.01], [0.0, 0.003, 3.01], [0.0, 11.004, 3.01], [0.0, 6.781, 3.01], [0.0, 4.226, 3.01], [2.085, 10.169, 4.214], [2.085, 7.615, 4.214], [2.085, 3.392, 4.214], [2.085, 0.837, 4.214], [6.256, 10.169, 4.214], [6.256, 7.615, 4.214], [6.256, 3.392, 4.214], [6.256, 0.837, 4.214], [6.296, -0.039, 6.56], [6.256, 10.983, 6.659], [6.288, 6.825, 6.645], [6.253, 4.278, 6.559], [2.134, -0.009, 6.632], [2.132, 11.003, 6.646], [2.11, 6.778, 6.627], [2.072, 4.228, 6.594], [-0.03, 3.353, 7.678], [4.196, 3.471, 7.752], [0.043, 7.698, 7.722], [4.18, 10.102, 7.876], [4.188, 7.509, 7.874], [0.036, 10.334, 7.955], [0.03, 0.784, 7.832], [4.239, 0.891, 7.8], [5.958, 0.477, 9.83], [7.996, 3.799, 10.15], [8.399, 7.875, 10.22], [4.006, 4.079, 10.212], [4.19, 10.104, 10.413], [4.232, 7.397, 10.434], [8.363, 10.46, 10.481], [0.298, 1.313, 10.529], [3.214, 1.552, 10.637], [1.754, 4.601, 11.524], [6.481, 7.133, 11.689], [4.21, 12.42, 11.534], [2.017, 7.236, 11.778], [6.049, 4.358, 11.938], [6.289, 9.876, 12.312], [2.081, 9.927, 12.355], [1.615, 13.169, 12.333], [6.933, 13.165, 12.374], [5.682, 1.937, 13.301], [8.187, 6.927, 14.114], [1.204, 4.448, 14.216], [4.213, 9.968, 14.358], [8.286, 9.687, 14.364], [5.428, 5.452, 14.468], [2.096, 0.915, 14.625], [7.991, 2.24, 14.719], [3.762, 3.158, 14.703], [4.365, 12.847, 14.631], [7.736, 12.32, 15.067], [3.416, 7.247, 14.99], [1.947, 9.66, 16.5], [6.091, 9.639, 16.566], [1.785, 5.181, 16.916], [6.029, 5.207, 17.049], [1.929, 0.614, 17.206], [6.242, 0.562, 17.085], [8.134, 7.406, 17.661], [4.033, 11.958, 17.708], [8.081, 2.868, 17.784], [3.947, 2.946, 17.796], [8.302, 11.877, 17.779], [3.992, 7.446, 17.763], [1.888, 7.443, 19.115], [1.871, 2.949, 19.231], [1.985, 11.86, 19.244], [6.117, 7.464, 19.231], [6.03, 2.935, 19.238], [6.149, 11.98, 19.117], [8.143, 5.212, 19.908], [8.158, 0.622, 19.905], [8.19, 9.641, 19.812], [3.962, 5.228, 19.903], [4.06, 0.642, 19.865], [4.045, 9.688, 19.797], [1.909, 7.443, 22.281], [1.91, 2.933, 22.292], [1.932, 11.924, 22.278], [6.092, 7.438, 22.312], [6.088, 2.947, 22.273], [6.121, 11.914, 22.246], [8.192, 5.186, 22.996], [8.195, 0.636, 22.993], [8.183, 9.691, 23.058], [3.971, 5.2, 23.027], [4.016, 0.633, 22.974], [4.03, 9.696, 23.02]]}}, {"contact_face": "(010)", "contact_strains_percent": [6.2, 0.1], "area_angstrom2": 113.1, "formula": "Ca37Cd54S57Si24", "electron_barrier_eV": -0.12, "hole_barrier_eV": 2.28, "interface_energy_J_per_m2": -1.47, "rough_electron_barriers_at_the_semiconductors_upper_and_lower_faces_from_the_field_in_its_middle_eV": [-0.39, 0.16], "depth_of_the_deepest_atom_whose_bonding_differs_from_the_bulks_angstrom": 4.9, "k_mesh": [4, 2, 1], "largest_force_eV_per_angstrom": 0.091, "relaxation_settled": true, "thickest_mixed_layer_angstrom": 5.1, "contact_atoms": 61, "contact_atoms_over_3.6_angstrom_from_the_semiconductors": 31, "structure_from_the_learned_potential": {"lattice_angstrom": [[4.17, 6.778, 0.0], [-12.511, 6.778, 0.0], [-0.792, -1.37, 38.697]], "species": ["Si", "Si", "Si", "Si", "Si", "Si", "Ca", "Ca", "Ca", "Ca", "Ca", "Ca", "Cd", "Cd", "Cd", "S", "S", "S", "S", "S", "Cd", "Ca", "Ca", "Ca", "Ca", "Ca", "Ca", "S", "S", "S", "S", "S", "Cd", "S", "Ca", "Cd", "S", "Cd", "Cd", "Cd", "Cd", "Cd", "S", "Cd", "S", "Cd", "Cd", "S", "Cd", "S", "Cd", "S", "Cd", "S", "Cd", "S", "Cd", "S", "Cd", "S", "Cd", "S", "Cd", "S", "Cd", "S", "Cd", "S", "Cd", "S", "Cd", "S", "Cd", "S", "Cd", "S", "Cd", "S", "Cd", "S", "Cd", "S", "Cd", "S", "Cd", "S", "Cd", "S", "Cd", "S", "Cd", "S", "Cd", "S", "Cd", "S", "Cd", "S", "Cd", "S", "Cd", "S", "Cd", "S", "Cd", "S", "Cd", "S", "Cd", "S", "Cd", "S", "Cd", "S", "Cd", "Cd", "S", "S", "S", "Cd", "S", "Cd", "Ca", "Cd", "Cd", "Cd", "Ca", "Ca", "S", "S", "Ca", "S", "Ca", "S", "Ca", "S", "Ca", "Ca", "Ca", "Ca", "Ca", "Ca", "Si", "Si", "Si", "Si", "Si", "Si", "Si", "Si", "Si", "Si", "Si", "Si", "Ca", "Ca", "Ca", "Ca", "Ca", "Ca", "Ca", "Ca", "Ca", "Ca", "Ca", "Ca", "Si", "Si", "Si", "Si", "Si", "Si"], "cartesian_positions_angstrom": [[-7.945, 11.273, -18.07], [0.404, 6.943, -18.085], [-5.849, 5.666, -17.883], [-10.023, 7.952, -17.96], [-1.747, 3.345, -17.938], [-3.731, 9.03, -17.834], [-0.502, 0.587, -17.366], [-4.902, 2.894, -17.016], [1.199, 4.004, -17.055], [-2.563, 6.163, -16.818], [-8.99, 5.126, -16.794], [-6.855, 8.419, -16.703], [1.252, 7.046, -15.577], [-8.54, 11.232, -15.477], [-10.045, 8.57, -15.198], [-0.417, 5.031, -14.978], [-6.104, 10.375, -14.759], [-8.068, 6.76, -14.628], [-1.153, 9.494, -14.297], [-3.57, 6.375, -14.239], [-0.071, 0.53, -14.299], [-3.894, 9.074, -13.997], [-2.59, 3.573, -13.481], [-5.957, 5.309, -13.406], [1.786, 4.605, -13.254], [-1.072, 6.897, -12.987], [-10.066, 5.728, -13.029], [1.705, 7.523, -12.861], [-3.936, 11.054, -11.635], [-0.187, 4.106, -11.488], [-8.514, 11.033, -11.498], [-4.081, 4.517, -11.241], [-4.477, 7.199, -11.089], [-10.537, 7.392, -10.448], [-6.228, 9.801, -10.386], [3.682, 6.544, -10.37], [-1.535, 7.638, -10.301], [1.034, 7.72, -10.353], [-7.77, 6.714, -10.301], [-6.082, 3.373, -10.164], [1.902, 3.174, -10.18], [-2.051, 3.494, -9.903], [-6.263, 10.929, -7.92], [-6.298, 6.8, -7.933], [2.083, 4.177, -7.869], [-2.024, 6.891, -7.834], [2.136, 6.803, -7.902], [-6.279, 4.2, -7.799], [-10.408, 6.708, -7.839], [-2.043, 4.35, -7.602], [-4.182, 3.402, -6.592], [0.089, 7.625, -6.623], [0.063, 3.348, -6.567], [0.031, 0.796, -6.644], [-4.218, 10.152, -6.596], [-4.208, 7.587, -6.725], [-8.339, 10.164, -6.608], [-8.377, 7.605, -6.616], [0.0, 6.781, -4.214], [0.0, 4.226, -4.214], [0.0, 0.003, -4.214], [-8.341, 11.004, -4.214], [-4.17, 6.781, -4.214], [-4.17, 4.226, -4.214], [-8.341, 6.781, -4.214], [-4.17, 11.004, -4.214], [-2.085, 3.392, -3.01], [2.085, 7.615, -3.01], [2.085, 3.392, -3.01], [-10.426, 7.615, -3.01], [-6.256, 3.392, -3.01], [-2.085, 7.615, -3.01], [-6.256, 10.169, -3.01], [-6.256, 7.615, -3.01], [2.085, 6.781, -0.602], [2.085, 4.226, -0.602], [-10.426, 6.781, -0.602], [-6.256, 11.004, -0.602], [-2.085, 6.781, -0.602], [-2.085, 4.226, -0.602], [-6.256, 6.781, -0.602], [-6.256, 4.226, -0.602], [0.0, 3.392, 0.602], [0.0, 0.837, 0.602], [-8.341, 10.169, 0.602], [-8.341, 7.615, 0.602], [-4.17, 3.392, 0.602], [0.0, 7.615, 0.602], [-4.17, 10.169, 0.602], [-4.17, 7.615, 0.602], [0.0, 0.003, 3.01], [-8.341, 11.004, 3.01], [-8.341, 6.781, 3.01], [-4.17, 11.004, 3.01], [0.0, 6.781, 3.01], [0.0, 4.226, 3.01], [-4.17, 6.781, 3.01], [-4.17, 4.226, 3.01], [2.085, 3.392, 4.214], [-10.426, 7.615, 4.214], [-6.256, 10.169, 4.214], [-6.256, 7.615, 4.214], [-2.085, 3.392, 4.214], [2.085, 7.615, 4.214], [-6.256, 3.392, 4.214], [-2.085, 7.615, 4.214], [-10.404, 6.568, 6.53], [-6.208, 10.774, 6.775], [-6.138, 6.797, 6.585], [-6.039, 4.227, 6.637], [1.875, 6.553, 6.531], [1.866, 3.95, 6.771], [-1.928, 7.013, 6.528], [-1.954, 4.377, 6.587], [-8.434, 9.859, 7.677], [-3.934, 10.229, 7.82], [0.007, 7.714, 8.021], [-0.1, 0.186, 7.697], [-4.023, 7.642, 7.784], [-3.979, 3.802, 8.139], [-8.307, 7.341, 7.765], [-0.271, 2.708, 7.8], [-1.212, 5.451, 9.17], [-3.69, 4.392, 11.501], [-4.987, 7.501, 10.187], [-2.048, 2.492, 10.132], [3.305, 5.948, 10.257], [-8.062, 7.046, 10.507], [-8.593, 9.915, 10.508], [-7.465, 4.121, 10.367], [1.15, 2.488, 10.778], [-10.723, 6.506, 10.798], [-5.946, 10.578, 10.893], [0.822, 5.142, 10.809], [-1.334, 8.883, 10.38], [-2.539, 6.688, 11.245], [-4.484, 7.635, 13.218], [-0.525, 5.508, 13.086], [-2.448, 1.974, 13.272], [-8.745, 9.973, 13.328], [-6.751, 4.332, 13.165], [-10.842, 6.558, 13.458], [-5.626, 10.476, 14.036], [-1.386, 8.391, 14.024], [-7.708, 7.117, 13.996], [0.632, 2.622, 14.004], [2.794, 6.031, 14.052], [-3.623, 4.82, 14.14], [-8.732, 5.416, 15.504], [-4.565, 3.18, 15.624], [-0.358, 0.946, 15.537], [-6.659, 8.789, 15.494], [-2.47, 6.608, 15.445], [1.699, 4.311, 15.462], [-3.534, 9.389, 16.199], [0.642, 7.122, 16.13], [-7.688, 11.624, 16.222], [-5.65, 6.0, 16.218], [-1.432, 3.767, 16.176], [-9.759, 8.256, 16.211], [-8.703, 5.422, 18.728], [-4.581, 3.2, 18.714], [-0.387, 0.952, 18.59], [-6.596, 8.789, 18.715], [-2.546, 6.573, 18.647], [1.647, 4.282, 18.571], [-3.527, 9.372, 19.362], [0.699, 7.143, 19.164], [-7.662, 11.638, 19.266], [-5.601, 6.006, 19.38], [-1.468, 3.744, 19.327], [-9.833, 8.25, 19.244]]}, "structure_relaxed_in_r2scan": {"lattice_angstrom": [[4.17, 6.778, 0.0], [-12.511, 6.778, 0.0], [-0.802, -1.368, 38.759]], "species": ["Si", "Si", "Si", "Si", "Si", "Si", "Ca", "Ca", "Ca", "Ca", "Ca", "Ca", "Cd", "Cd", "Cd", "S", "S", "S", "S", "S", "Cd", "Ca", "Ca", "Ca", "Ca", "Ca", "Ca", "S", "S", "S", "S", "S", "Cd", "S", "Ca", "Cd", "S", "Cd", "Cd", "Cd", "Cd", "Cd", "S", "Cd", "S", "Cd", "Cd", "S", "Cd", "S", "Cd", "S", "Cd", "S", "Cd", "S", "Cd", "S", "Cd", "S", "Cd", "S", "Cd", "S", "Cd", "S", "Cd", "S", "Cd", "S", "Cd", "S", "Cd", "S", "Cd", "S", "Cd", "S", "Cd", "S", "Cd", "S", "Cd", "S", "Cd", "S", "Cd", "S", "Cd", "S", "Cd", "S", "Cd", "S", "Cd", "S", "Cd", "S", "Cd", "S", "Cd", "S", "Cd", "S", "Cd", "S", "Cd", "S", "Cd", "S", "Cd", "S", "Cd", "S", "Cd", "Cd", "S", "S", "S", "Cd", "S", "Cd", "Ca", "Cd", "Cd", "Cd", "Ca", "Ca", "S", "S", "Ca", "S", "Ca", "S", "Ca", "S", "Ca", "Ca", "Ca", "Ca", "Ca", "Ca", "Si", "Si", "Si", "Si", "Si", "Si", "Si", "Si", "Si", "Si", "Si", "Si", "Ca", "Ca", "Ca", "Ca", "Ca", "Ca", "Ca", "Ca", "Ca", "Ca", "Ca", "Ca", "Si", "Si", "Si", "Si", "Si", "Si"], "cartesian_positions_angstrom": [[-7.917, 11.289, -18.106], [0.414, 6.964, -18.066], [-5.838, 5.686, -17.904], [-10.026, 7.961, -18.006], [-1.745, 3.366, -17.979], [-3.715, 9.048, -17.854], [-0.463, 0.577, -17.408], [-4.891, 2.91, -16.968], [1.224, 3.998, -17.05], [-2.527, 6.188, -16.764], [-8.988, 5.142, -16.798], [-6.872, 8.464, -16.675], [1.312, 6.929, -15.545], [-8.54, 11.243, -15.468], [-10.031, 8.593, -15.17], [-0.42, 5.02, -14.978], [-6.08, 10.416, -14.76], [-8.069, 6.802, -14.662], [-1.137, 9.571, -14.256], [-3.509, 6.458, -14.212], [-0.063, 0.52, -14.327], [-3.886, 9.139, -13.864], [-2.61, 3.61, -13.262], [-5.932, 5.421, -13.429], [1.77, 4.603, -13.232], [-1.018, 6.949, -12.942], [-10.037, 5.783, -13.024], [1.759, 7.546, -12.954], [-3.921, 11.183, -11.62], [-0.194, 4.262, -11.43], [-8.512, 10.873, -11.607], [-4.235, 4.779, -11.246], [-4.475, 7.359, -11.148], [-10.464, 7.342, -10.468], [-6.209, 9.887, -10.434], [3.66, 6.308, -10.286], [-1.775, 7.682, -10.333], [1.096, 7.941, -10.285], [-7.765, 6.757, -10.27], [-6.045, 3.413, -10.163], [1.87, 3.145, -10.222], [-2.214, 3.66, -9.9], [-6.276, 10.938, -7.908], [-6.294, 6.795, -7.94], [2.055, 3.987, -7.831], [-1.995, 6.988, -7.845], [2.178, 6.612, -7.972], [-6.252, 4.19, -7.753], [-10.432, 6.737, -7.873], [-2.029, 4.465, -7.541], [-4.118, 3.381, -6.622], [0.164, 7.61, -6.642], [-0.009, 3.294, -6.573], [0.01, 0.757, -6.616], [-4.217, 10.171, -6.616], [-4.209, 7.614, -6.693], [-8.325, 10.116, -6.611], [-8.38, 7.565, -6.598], [0.0, 6.781, -4.214], [0.0, 4.226, -4.214], [0.0, 0.003, -4.214], [-8.341, 11.004, -4.214], [-4.17, 6.781, -4.214], [-4.17, 4.226, -4.214], [-8.341, 6.781, -4.214], [-4.17, 11.004, -4.214], [-2.085, 3.392, -3.01], [2.085, 7.615, -3.01], [2.085, 3.392, -3.01], [-10.426, 7.615, -3.01], [-6.256, 3.392, -3.01], [-2.085, 7.615, -3.01], [-6.256, 10.169, -3.01], [-6.256, 7.615, -3.01], [2.085, 6.781, -0.602], [2.085, 4.226, -0.602], [-10.426, 6.781, -0.602], [-6.256, 11.004, -0.602], [-2.085, 6.781, -0.602], [-2.085, 4.226, -0.602], [-6.256, 6.781, -0.602], [-6.256, 4.226, -0.602], [0.0, 3.392, 0.602], [0.0, 0.837, 0.602], [-8.341, 10.169, 0.602], [-8.341, 7.615, 0.602], [-4.17, 3.392, 0.602], [0.0, 7.615, 0.602], [-4.17, 10.169, 0.602], [-4.17, 7.615, 0.602], [0.0, 0.003, 3.01], [-8.341, 11.004, 3.01], [-8.341, 6.781, 3.01], [-4.17, 11.004, 3.01], [0.0, 6.781, 3.01], [0.0, 4.226, 3.01], [-4.17, 6.781, 3.01], [-4.17, 4.226, 3.01], [2.085, 3.392, 4.214], [-10.426, 7.615, 4.214], [-6.256, 10.169, 4.214], [-6.256, 7.615, 4.214], [-2.085, 3.392, 4.214], [2.085, 7.615, 4.214], [-6.256, 3.392, 4.214], [-2.085, 7.615, 4.214], [-10.446, 6.596, 6.557], [-6.23, 10.802, 6.741], [-6.156, 6.76, 6.586], [-6.03, 4.205, 6.632], [1.869, 6.533, 6.535], [1.873, 3.935, 6.734], [-1.967, 6.963, 6.542], [-1.901, 4.385, 6.544], [-8.442, 9.878, 7.671], [-3.977, 10.256, 7.793], [-0.002, 7.672, 8.001], [-0.138, 0.141, 7.744], [-4.059, 7.666, 7.775], [-3.888, 3.843, 8.131], [-8.325, 7.355, 7.753], [-0.244, 2.708, 7.96], [-1.082, 5.411, 9.187], [-3.942, 4.454, 11.436], [-4.939, 7.299, 10.195], [-2.131, 2.492, 10.151], [3.321, 5.934, 10.293], [-8.071, 7.021, 10.497], [-8.598, 9.893, 10.515], [-7.57, 4.136, 10.305], [1.129, 2.498, 10.865], [-10.726, 6.498, 10.835], [-5.97, 10.543, 10.948], [0.881, 5.15, 10.93], [-1.433, 8.934, 10.207], [-2.454, 6.667, 11.245], [-4.409, 7.592, 13.235], [-0.57, 5.533, 13.128], [-2.51, 2.011, 13.328], [-8.754, 9.976, 13.352], [-6.691, 4.31, 13.155], [-10.836, 6.563, 13.487], [-5.605, 10.458, 14.059], [-1.393, 8.356, 14.153], [-7.69, 7.102, 14.023], [0.645, 2.624, 14.049], [2.799, 6.048, 14.096], [-3.527, 4.829, 14.227], [-8.724, 5.407, 15.506], [-4.567, 3.203, 15.677], [-0.355, 0.961, 15.567], [-6.656, 8.784, 15.51], [-2.475, 6.604, 15.591], [1.699, 4.323, 15.49], [-3.505, 9.392, 16.275], [0.648, 7.131, 16.21], [-7.677, 11.629, 16.264], [-5.61, 6.004, 16.283], [-1.404, 3.776, 16.261], [-9.746, 8.26, 16.267], [-8.695, 5.437, 18.753], [-4.578, 3.214, 18.763], [-0.36, 0.959, 18.618], [-6.59, 8.793, 18.746], [-2.539, 6.588, 18.711], [1.677, 4.287, 18.595], [-3.529, 9.395, 19.419], [0.717, 7.144, 19.226], [-7.66, 11.645, 19.282], [-5.589, 6.016, 19.438], [-1.42, 3.757, 19.397], [-9.806, 8.252, 19.279]]}}], "notes_on_the_results": {"notes": ["the chemical potentials given are in the middle of the range that the two crystals allow; the search could add or remove atoms at those, as if from a reservoir, and the interface energy includes what that gained; had the two crystals been their only source, with pure elements left over, the same cells would give about −0.9 J/m², or less if those elements reacted in turn", "at electron barriers under 0.18 eV the Fermi level is inside r²SCAN's own conduction band, whose electrons may hold the barrier up", "in all of its cells the two crystals have mixed, so the interface isn't abrupt: the barrier there is that of the mixed layer found, and not of the contact's own crystal and face, and the interface energy includes the heat of that reaction, as far as this thin cell and short search let it go", "the calculated gap is 0.2 to 0.4 eV narrower than the measured one"]}, "run_times": ["structure search with the learned potential PET-MAD, 4 runs (172 to 191 atoms): 1,120 to 1,299 s each on 16 vCPUs (AMD EPYC).", "r²SCAN relaxation in our DFT code, 2 runs (172 to 180 atoms): 453 to 1,039 s each on 16 vCPUs (AMD EPYC, Intel Xeon).", "r²SCAN single point in our DFT code (180 atoms): 419 s on 60 vCPUs (AMD EPYC).", "r²SCAN single point in our DFT code (172 atoms): 214 s on 16 vCPUs (AMD EPYC)."]}